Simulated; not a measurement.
{"fragment": "P", "formula": "P", "face": "NiAl(110)", "about": "Part of a network of reactions for the thermal atomic layer deposition of NiAl on itself. The slab was cut from the crystal at rev-vdW-DF2's lattice (a = 2.881 Å), and is 6.2 Å thick, with its lowest 50% of atoms held and Al and Ni outermost. In rev-vdW-DF2 it had the lowest surface energy of 8 endings of 5 low-index faces that aren't polar, each in its smallest cell, at chemical potentials midway between those of the film's equilibria with its two neighbouring solids. In rev-vdW-DF2's tests of this slab with Cl, CO and an adatom, a finer k-mesh than the energies' moved an energy of adsorption by up to 0.02 eV (1.2%), a wider cell (where the site was the same) by 0.01 eV (1.1%), and more held layers by 0.04 eV (2.9%), where the percentages are of those energies' mean size.", "method": "Plane-wave PAW DFT. rev-vdW-DF2 made the structures and vibrations, from starts that learned potentials proposed, and r²SCAN+rVV10, optB88-vdW and RPBE are single points on those structures. optB88-vdW is close kin to rev-vdW-DF2, so their agreement shows little, and RPBE has no dispersion, so it binds large fragments too weakly. A star marks what is adsorbed. Each fragment is alone in its cell on a clean face, where a film that grows is crowded and rough. Energies are electronic, with no zero-point energy unless they say so. The slab is Al32Ni32, with its lowest 32 atoms held, in a cell of 0.94 nm² by 20 Å, with a dipole correction. Its k-mesh is 2×2 shifted for structures and 3×3 for energies, which are extrapolated from a Gaussian smearing of 0.2 eV. Each energy had a search for lower electronic states. rev-vdW-DF2's also tested for a magnet, and the other methods have spin only where it found one. Free molecules and solids were relaxed in rev-vdW-DF2 too, in cells and meshes of their own, and each method has one cutoff for them and the slab. Atoms count as bonded within 1.22 times the sum of their covalent radii plus 0.1 Å, and hollows of different stacking aren't told apart. Wavenumbers are with the slab held still, so by the reduced mass the stretch of a bond to one of its atoms is too low, by up to about half where that atom is much the lighter.", "search": "The learned potential PET-MAD relaxed 32 starts, which were made by docking it at random sites. Another learned potential relaxed 48 more starts. DFT relaxed 2 of the proposed structures.", "known_errors": ["Against 9 binding energies of H, O and small molecules on Ru, Rh and Ir, derived from measurements, the mean absolute error was 0.33 eV (29% of the mean size) in rev-vdW-DF2, 0.49 (43%) in r²SCAN+rVV10, 0.33 (29%) in optB88-vdW and 0.29 (25%) in RPBE. In rev-vdW-DF2, all of them were too strong. RPBE's error is mostly that of NH₃ and two alkanes, which it binds too weakly or not at all. In rev-vdW-DF2, 7 differences between them of over 0.2 eV (0.61 on average) were 25% off, and 100% had the right sign. So rev-vdW-DF2 missed our pass mark (0.2 eV and 25%, with differences under 50% off and 85% right in sign). Trends between faces are barely tested. No measured case had a halogen, a precursor or a large ligand, or was on Mo or a compound.", "No measured case had B, Si, P, a bare cluster or a C–C scission, and the error in an energy of formation grows with each atom.", "A random 75 early fragments were searched again, about three times as hard and from another seed. In rev-vdW-DF2 that found a state over 0.1 eV lower (3% of a mean formation energy) in 6 of them, by at most 0.8 eV. The larger ones among them had had about 50 to 65 starts on PET-MAD, where later ones have 112."], "formation_energy_eV": {"reaction": "PH3(g) → P* + 1.5 H2(g)", "rev-vdW-DF2": -1.07, "r²SCAN+rVV10": -1.17, "optB88-vdW": -1.02, "RPBE": -0.68, "range": "0.49 eV, 50% of their mean size (0.15 eV without RPBE)", "signs": "agree"}, "in_rev-vdW-DF2": {"bonded": "P to 2 Al and 2 Ni", "bonds_to_the_slab_Å": {"P1–Ni(s)": [2.23, 2.23], "P1–Al(s)": [2.45, 2.45]}, "bader_charge_e": -1.04, "work_function_eV": {"clean": 4.89, "with_it": 5.02}, "d_band_centre_of_the_bonded_atoms_when_clean_eV": -1.53, "largest_move_of_a_slab_atom_Å": 0.31, "wavenumbers_cm-1": "216 254 273", "poses_and_their_eV_above_it_on_the_structures_mesh": [["P to 2 Al and 2 Ni", 0.0], ["P to 2 Al and 2 Ni", 0.56]], "structure_Å": "P1 0.00 0.00 1.37; Al(s) -1.67 1.18 0.02; Al(s) 1.67 -1.18 0.02; Ni(s) 0.99 1.40 -0.05; Ni(s) -0.99 -1.40 -0.05"}, "run_times": ["a search for a fragment's poses with the learned potential PET-MAD (65 atoms): 58 s on 16 vCPUs (AMD EPYC).", "relaxations with a learned potential, and not DFT (65 atoms): 4 s on one shared H100.", "rev-vdW-DF2 relaxation of a slab, 3 runs (64 to 65 atoms): 23 to 68 s each on 16 vCPUs (AMD EPYC, Intel Xeon).", "rev-vdW-DF2 single point on a slab, with a search for lower electronic states, 3 runs (64 to 65 atoms): 11 to 178 s each on 16 vCPUs (AMD EPYC).", "r²SCAN+rVV10 single point on a slab, with a search for lower electronic states, 2 runs (64 to 65 atoms): 55 to 95 s each on 16 vCPUs (AMD EPYC).", "optB88-vdW single point on a slab, with a search for lower electronic states, 2 runs (64 to 65 atoms): 19 to 35 s each on 16 vCPUs (AMD EPYC).", "RPBE single point on a slab, with a search for lower electronic states, 2 runs (64 to 65 atoms): 16 to 27 s each on 16 vCPUs (AMD EPYC).", "rev-vdW-DF2 force constants of an adsorbate by finite differences in the DFT code (65 atoms): 54 s on 16 vCPUs (AMD EPYC)."]}